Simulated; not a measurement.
{"formula": "CaCo2P2", "space_group": "P-3m1", "property": "optical response and colour of a metal", "method": {"name": "r²SCAN", "program": "dft", "known_error": "In our tests on 21 metals, its reflectance near 633 nm missed the measured one by 4 percentage points in the median, but by 19 to 28 in copper, TiN and AuAl₂, and in an earlier test by 38 in VN."}, "notes": ["The spectrum is that of independent particles, without local fields or spin–orbit coupling. The free electrons' damping isn't calculated, but taken as 0.1 eV. The transitions between bands are smeared by 0.1 eV, and their lifetimes, which would smooth peaks and dips, are left out.", "A reflectance is a flat surface's at normal incidence, and the colour is that of its mirror reflection in daylight. They and ε are means over polarisations. The film is free-standing and has that mean ε, and the sunlight is AM1.5G. The sphere is far smaller than the wavelength, and a value for a range is a mean over photon energy.", "The lowest plasmon is taken as the first energy at which ε₁ rises through zero with an ε₂ under 2, or under 5 if that zero is sharp. The strongest peak of energy loss can lie far higher. Over 8 eV ε₁ often grazes zero, so the plasmon can be many eV wide, and another zero could have counted. Its energy hasn't been tested against measurement.", "The remaining notes are on the crystal's structure and ground state.", "r²SCAN puts the magnetic metals Cr, Fe and Co too low in energy beside many of their compounds, so one that has been made can seem unstable, most of all where that element is among its competing phases."], "caution": "The crystal's structure or ground state is in some doubt; see the notes after the results.", "structure": {"cell": {"a": 3.694, "c": 6.59}, "sites": [["Ca", "1a", 0, 0, 0], ["Co", "2d", "1/3", "2/3", 0.3748], ["P", "2d", "1/3", "2/3", 0.7031]], "relaxed_in": "r²SCAN", "starting_structure": "a calculated one from the Open Quantum Materials Database"}, "values": {"unscreened_plasma_energy_of_free_electrons_eV": 4.48, "least_unscreened_plasma_energy_over_polarisations_eV": 2.66, "polarisation_of_plasmon_and_onset": "across c", "lowest_plasmon_eV": 18.33, "interband_onset_eV": null, "reflectance_percent": {"450 nm": 50, "550 nm": 58, "633 nm": 55, "650 nm": 56}, "permittivity_at_633_nm": {"ε1": -5.0, "ε2": 17}, "interband_ε2": {"0.5 eV": 29, "0.75 eV": 29, "1 eV": 7.0, "1.25 eV": 9.6, "1.5 eV": 17, "2 eV": 16, "3 eV": 4.5, "5 eV": 7.1}, "plasmonic_quality_−ε1/ε2_at_633_nm": 0.29, "colour_CIELAB": {"L*": 80, "a*": -5, "b*": 6, "C*": 8}, "sunlight_absorbed_by_an_opaque_piece_percent": 46, "daylight_through_a_10_nm_film_percent": 30, "width_of_hyperbolic_range_eV": 0.0, "absorption_of_a_small_sphere_in_water_um2_per_um3": {"400 to 700 nm": 23, "700 to 1350 nm": 7.0}, "mean_interband_ε2_from_800_to_2500_nm": 17}, "ground_state": {"method": "r²SCAN", "program": "dft", "energy_above_hull_meV_per_atom": 95, "magnetic_order": "none"}, "notes_on_the_results": {"notes": ["The free electrons' plasma energy is 4.48 eV (5.2 across c and 2.7 along c). The plasmon is given for light polarised across c, where the crystal conducts best. That polarisation's ε₁ first rises through zero at 1.26 eV, but with an ε₂ of 13 that is too damped to count as a plasmon. The lowest zero that is sharp, or has little loss, is the plasmon at 18.33 eV. By axis, the lowest plasmons are: none under 8 eV (a zero at 1.26 eV is too damped) across c and 0.99 eV along c.", "Up to 8 eV, the mean ε₂ of the transitions between bands has local peaks of 27 at 1.7 eV and 9.4 at 5.6 eV. For light polarised across c, the ε₂ of the transitions between bands is already over 1 at 0.3 eV, the lowest energy that is looked at, so no onset is given. A clear window, in which it stays under 1 just above the plasmon, is looked for only where the plasmon lies under 5 eV.", "At 633 nm, by axis, ε is −10 + 22i across c and 5.0 + 9.2i along c. Depending on the polarisation, it reflects 65% across c and 35% along c, a contrast of 30 points.", "Between 0.5 and 5 eV, a small sphere of it in water absorbs with its most prominent peak at 3.21 eV, where its cross-section for each volume is 57 μm² per μm³ and ε is −2.9 + 4.3i for the polarisation that absorbs most. The sphere's plasmon needs ε₁ near −3.5 and a small ε₂.", "From 1.71 eV to 3.58 eV, ε₁ is negative for one polarisation and positive for another, and that is the widest of several such stretches. But to count as hyperbolic it has to be larger in size than ε₂ in both, and no such range is 0.05 eV wide. Within that stretch it comes nearest at 3.02 eV, where ε is −4.8 + 5.1i across c and 2.8 + 2.9i along c.", "The remaining notes are on the crystal's structure and ground state.", "The crystal lies 95 meV per atom above another structure of this formula, one from the Materials Project in space group I4/mmm."]}, "run_times": {"this_property": ["r²SCAN single point with independent-particle optics (5 atoms, 972 k-points, 69 bands, k·p interpolation between the k-points): 85 s on 4 vCPUs (Intel Xeon)."]}}